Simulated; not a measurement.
{"formula": "C7H8BrCuNO", "space_group": "P-1", "property": "refractive index and optical absorption", "method": {"name": "r²SCAN+rVV10 by independent particles, moved to HSE06's gap, without excitons, local fields, phonons or spin–orbit coupling", "program": "dft", "known_error": "We have no test on magnets, and in our tests on 54 other crystals with direct gaps over 1.2 eV, it missed the refractive index measured below the gap by 3% on average."}, "notes": ["The onsets share the error of HSE06's gap. In our tests on nine magnetic oxides of copper, HSE06's gap was always wider than the measured one, by 1.4 eV on average.", "The remaining notes are on the crystal's structure and ground state.", "r²SCAN binds monovalent Cu in oxides too weakly against divalent Cu and the metal, by about 0.1 eV for each Cu atom in our test against measurement. So it makes Cu₂O unstable against CuO and Cu, though the real one is stable. r²SCAN binds monovalent Cu in halides too weakly against divalent Cu and the metal, by 0.3 to 0.5 eV for each Cu atom in our tests against measurement. So it makes the real CuCl, CuBr and CuI unstable, and halides with less Cu too stable.", "Without a U, the gap in r²SCAN+rVV10 of a compound with moments on an open d shell can be several times too narrow.", "r²SCAN+rVV10 can choose the wrong magnetic order, or give one to a crystal that really has none."], "caution": "Some of these results are doubtful; see the notes after them.", "values": {"refractive_index_at_long_wavelengths": 1.8, "electronic_permittivity": 3.25, "refractive_index_at_589_nm": 1.86, "refractive_index_at_589_nm_by_polarisation": {"at 6° from a": 1.67, "at 19° from b": 1.9, "at 19° from c": 1.98}, "birefringence_at_long_wavelengths": 0.255, "birefringence_at_589_nm": 0.306, "abbe_number": 18, "onset_of_direct_absorption_at_1_per_μm_eV": 3.52, "onset_above_band_gap_eV": 0.01, "onset_of_direct_absorption_at_10_per_μm_eV": 3.55, "direct_absorption_at_589_nm_per_μm": 0, "efficiency_of_an_ideal_solar_cell_0.5_μm_thick_by_direct_absorption_percent": 0.7}, "structure": {"cell": {"a": 4.079, "b": 8.348, "c": 11.468, "alpha": 90.95, "beta": 90.45, "gamma": 97.96}, "sites": [["N", "2i", 0.0064, 0.1171, 0.2429], ["H", "2i", -0.0021, 0.5075, 0.1817], ["H", "2i", 0.1403, 0.6641, 0.4507], ["H", "2i", 0.1902, 0.9432, 0.1435], ["H", "2i", 0.2297, 0.3868, 0.469], ["H", "2i", 0.2619, 0.4177, -0.0012], ["H", "2i", 0.2745, 0.5611, 0.642], ["H", "2i", 0.3632, 0.1322, 0.9796], ["H", "2i", 0.4435, 0.7673, 0.6248], ["Cu", "2i", 0.0874, 0.0312, 0.628], ["C", "2i", 0.0013, 0.6977, 0.5266], ["C", "2i", 0.0449, 0.3838, 0.1687], ["C", "2i", 0.0491, 0.728, 0.7448], ["C", "2i", 0.153, 0.0692, 0.1465], ["C", "2i", 0.1927, 0.334, 0.0685], ["C", "2i", 0.2136, 0.6841, 0.6357], ["C", "2i", 0.2496, 0.1742, 0.0573], ["O", "2i", 0.0678, 0.1425, 0.4844], ["Br", "2i", 0.4034, 0.2465, 0.7339]], "relaxed_in": "r²SCAN+rVV10", "starting_structure": "a measured one from the Crystallography Open Database"}, "ground_state": {"method": "r²SCAN+rVV10", "program": "dft", "energy_above_hull_meV_per_atom": 221, "magnetic_order": "antiferromagnetic"}, "notes_on_the_results": {"notes": ["Every transition is moved up by 1.90 eV, which makes the least direct gap 3.51 eV, as in HSE06. That is also its band gap.", "The transition across r²SCAN+rVV10's least direct gap is forbidden or nearly so: its Kane energy 2|p|²/m is under 0.01 eV. The first transition at that point whose mean Kane energy is 1 eV or more lies 2.60 eV higher. But absorption is strong just above that gap, so the transition across the least direct gap doesn't describe the edge.", "The polarisations' onsets lie close together: their spread, from where one reaches 1 per μm to where all do, is 0.05 eV.", "Up to 11 eV, the mean ε₂, smoothed by 0.1 eV, has peaks of 2.8 at 3.6 eV, 2.8 at 6.1 eV, 3.3 at 7.2 eV and 2.1 at 8.6 eV.", "The shift exceeds the gap that it corrects, so the strength of the absorption near the edge is uncertain. Where that absorption is strong, the index is uncertain too, even at long wavelengths. In a magnet one shift for all transitions is crude, and those within an ion's own shell, which colour many such crystals, are missing. Local fields, which are strong in a molecule or a molecular ion, would lower the index most along its bonds, and can halve the birefringence, though they hardly changed a carbonate's."]}, "run_times": {"this_property": ["HSE06 single point with band energies (76 atoms, 12 k-points, bands at 7 k-points, spin-polarised): 63 s on 32 vCPUs (AMD EPYC).", "r²SCAN+rVV10 single point with independent-particle optics (76 atoms, 72 k-points, 36-point k-mesh for the optics, 331 bands, k·p interpolation between the k-points, spin-polarised): 2.5 min on 16 vCPUs (AMD EPYC).", "r²SCAN+rVV10 single point with independent-particle optics (76 atoms, 72 k-points, 1 k-point for the optics, 99 empty bands, spin-polarised): 2.3 min on 16 vCPUs (AMD EPYC).", "Together these used 1.9 vCPU-hours."]}}